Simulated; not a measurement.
{"formula": "Gd2Ti2O7", "space_group": "Fd-3m", "property": "pair of antisites", "of": {"defect": "Gd and Ti on each other's sites", "charge": 0}, "method": {"name": "r²SCAN supercell, relaxed in a fixed cell", "program": "dft", "known_error": "It wasn't checked against measurement; in seven tests a larger cell changed it by up to 0.34 eV, and may change it by more where the two atoms aren't neighbours or leave their sites."}, "notes": ["Two nearby atoms of unlike elements, from among Gd and Ti, were exchanged in an antiferromagnetic supercell of 88 atoms that repeats every 10.2 Å, and all atoms were relaxed in the fixed cell.", "Only the neutral defect was calculated, though in a crystal with a gap a charged one may cost less.", "The remaining notes are on the crystal's structure and ground state.", "In a wide-gap oxide of Ti, V, Nb, Ta, Mo or W, the gap in r²SCAN is typically 0 to 15% below the measured edge of absorption, by our tests.", "r²SCAN can choose the wrong magnetic order, or give one to a crystal that really has none."], "caution": "The crystal's structure or ground state is in some doubt; see the notes after the results.", "values": {"energy_to_exchange_two_nearby_atoms_eV": 1.89}, "structure": {"origin_choice": 2, "cell": {"a": 10.178}, "sites": [["Gd", "16c", 0, 0, 0], ["Ti", "16d", 0.5, 0.5, 0.5], ["O", "8a", 0.125, 0.125, 0.125], ["O", "48f", 0.4225, 0.125, 0.125]], "relaxed_in": "r²SCAN", "starting_structure": "a calculated one from the Materials Project"}, "ground_state": {"method": "r²SCAN", "program": "dft", "energy_above_hull_meV_per_atom": 0, "magnetic_order": "antiferromagnetic"}, "notes_on_the_results": {"notes": ["The pair is Gd–Ti (3.60 Å), whose exchange takes 1.89 eV.", "The mean distance to the atoms that were nearest to each site goes from 2.20 to 1.98 Å with Ti on Gd's site and from 1.96 to 2.29 Å with Gd on Ti's site. The distances that shorten by 0.4 Å or more, to under 3.6 Å, are 2 O–Ti from 2.51 to 1.84 Å, 1 Gd–Ti from 3.60 to 3.17 Å, 1 O–Ti from 2.51 to 2.03 Å, 1 Ti–Ti from 3.60 to 3.08 Å, 1 Gd–O from 3.79 to 2.64 Å, 2 Gd–O from 3.79 to 2.86 Å and 4 more, which may include new bonds. Besides, 1 Ti and 2 O move by 0.6 to 0.8 Å.", "The exchanged atoms' moments: Gd +6.8 μB, against +6.8 on its own site. Each is counted in a sphere whose size follows the atom's shortest bond, so part of a change can come from that. The crystal's gap in r²SCAN is 3.18 eV, and the swap leaves no level deep in it, and no free electrons or holes.", "A learned potential (PET-OMat) gave DFT its first guess. It also pushed the atoms around this pair to look for other minima, and the lowest that it reached in that way led DFT to the form that counts. Also relaxed: the same pair from its first guess, 0.72 eV higher.", "The remaining notes are on the crystal's structure and ground state.", "Learned potentials relaxed some other structures of this formula and put them higher, and DFT didn't calculate them, so one may still be lower."]}, "run_times": {"this_property": ["The learned potential PET-OMat, relaxations of a supercell with an antisite pair (88 atoms, 1 defect position): 53 s on 16 vCPUs (AMD EPYC).", "r²SCAN relaxation in a fixed cell, 3 runs (88 atoms, 2×2×2 k-mesh, spin-polarised): from 12 min (6 steps) to 20 min (9 steps) on 16 vCPUs (AMD EPYC), summing to 44 min.", "r²SCAN single point, 8 runs (spin-polarised): from 18 s (22 atoms, 108 k-points) to 8.9 min (88 atoms, 3×3×3 k-mesh) on 16 vCPUs, summing to 38 min.", "r²SCAN single point (22 atoms, 32 k-points, spin-polarised): 53 s on 4 vCPUs (AMD EPYC).", "Together these used 22 vCPU-hours.", "Its runs, timed or not, include those on the perfect crystal."]}}